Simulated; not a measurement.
{"formula": "Cs2PbCl4", "space_group": "I4/mmm", "property": "refractive index and optical absorption", "method": {"name": "r²SCAN with spin–orbit coupling, by independent particles, with the shift that would give HSE06's gap without the coupling, and without excitons, local fields or phonons", "program": "dft", "known_error": "In our tests it missed 15 measured gaps of compounds of Tl, Pb or Bi by 0.4 eV on average, mostly too low, and eight refractive indices were 4% too high."}, "notes": ["Each transition is smeared by 0.1 eV, which limits how well an onset is placed.", "If this is a halide perovskite, its gap with the coupling is far too narrow: in our tests by 0.5 eV with germanium, and in static cubic cells by 1.1 to 2.1 with tin and 1.5 with lead.", "The remaining notes are on the crystal's structure and ground state.", "Without spin–orbit coupling, the gap in r²SCAN+rVV10 of a halide of Tl or Pb is typically about 10% too narrow.", "With spin–orbit coupling a gap in r²SCAN+rVV10 is usually too narrow, so it needn't be nearer the real one than the gap without."], "values": {"refractive_index_at_long_wavelengths": 1.82, "electronic_permittivity": 3.3, "refractive_index_at_589_nm": 1.95, "refractive_index_at_589_nm_by_polarisation": {"across c": 2.0, "along c": 1.83}, "birefringence_at_long_wavelengths": 0.063, "birefringence_at_589_nm": 0.167, "abbe_number": null, "onset_of_direct_absorption_at_1_per_μm_eV": 2.36, "onset_above_band_gap_eV": 0.0, "onset_of_direct_absorption_at_10_per_μm_eV": 3.8, "direct_absorption_at_589_nm_per_μm": 0, "efficiency_of_an_ideal_solar_cell_0.5_μm_thick_by_direct_absorption_percent": 15.0}, "structure": {"cell": {"a": 5.591, "c": 17.233}, "sites": [["Cs", "4e", 0, 0, 0.3604], ["Pb", "2a", 0, 0, 0], ["Cl", "4c", 0, 0.5, 0], ["Cl", "4e", 0, 0, 0.1656]], "relaxed_in": "r²SCAN+rVV10", "starting_structure": "a calculated one, made by putting other elements into a structure from the Materials Project or the Crystallography Open Database and relaxing it with the learned potential PET-OMat"}, "ground_state": {"method": "r²SCAN+rVV10", "program": "dft", "energy_above_hull_meV_per_atom": 31, "magnetic_order": "none"}, "notes_on_the_results": {"notes": ["Every transition is moved up by 0.37 eV, which without the coupling would make the least direct gap 3.29 eV, as in HSE06. The coupling narrows r²SCAN's least direct gap by 0.92 eV, to 1.99 eV, which the shift makes 2.36 eV. It narrows r²SCAN's band gap by 0.92 eV, and the same change turns the 3.29 eV in HSE06 into 2.36 eV.", "Some polarisation reaches 1 per μm at 2.36 eV, and at 3.33 eV all of them do, a spread of 0.97 eV. By axis, it is first reached at 2.36 eV across c and 3.33 eV along c.", "Up to 9 eV, the mean ε₂, smoothed by 0.1 eV, has peaks of 1.9 at 4.2 eV, 2.7 at 5.7 eV, 2.3 at 7.1 eV and 2.1 at 7.9 eV.", "The mean index rises by 0.0565 from 656 to 486 nm, for an Abbe number of 16.8, which doesn't count, since the crystal absorbs at or near those wavelengths.", "Sunlight (AM1.5G) offers 8.0 mA/cm² above the band gap of 2.36 eV, of which a film 500 nm thick on a mirror, with no reflection at its front, absorbs 7.9. With only the radiative loss of a perfect absorber with that gap, a film's efficiency would be 15.0%.", "Without the coupling, by the same functional and shift, absorption would reach 1 per μm at 3.29 eV, which is at its band gap of 3.29 eV; the spread between polarisations would be 1.01 eV; the index at 589 nm would be 1.84; the Abbe number would be 14.9; a film's efficiency would be 2.3%."]}, "run_times": {"this_property": ["r²SCAN single point, 2 runs (7 atoms): 5 s (32 k-points) and 17 s (147 k-points) on 4 vCPUs (Intel Xeon).", "r²SCAN single point with band energies, 2 runs (7 atoms, 32 k-points): 18 s (bands at 16 k-points) and 24 s (bands at 51 k-points) on 4 vCPUs (Intel Xeon).", "HSE06 single point with band energies (7 atoms, 32 k-points, bands at 1 k-point): 14 s on 16 vCPUs (Intel Xeon).", "r²SCAN+SOC single point with band energies (7 atoms, 32 k-points, with a search for the band edges over many further k-points): 11 s on 16 vCPUs (Intel Xeon).", "r²SCAN+SOC single point with independent-particle optics (7 atoms, 75 k-points, 9,375-point k-mesh for the optics, 152 bands): 13 min on 16 vCPUs (Intel Xeon).", "r²SCAN single point with independent-particle optics (7 atoms, 75 k-points, 9,375-point k-mesh for the optics, 76 bands): 2.0 min on 16 vCPUs (Intel Xeon).", "r²SCAN single point with independent-particle optics (7 atoms, 75 k-points, 76 bands, k·p interpolation between the k-points): 44 s on 4 vCPUs (Intel Xeon).", "Together these used 4.2 vCPU-hours."]}}